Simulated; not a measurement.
{"series": "A free film of antipolar orthorhombic (Pbca) ZrO2 with (201) faces, at its crystal's own lattice, bare", "what_changes": "the thickness", "about": "These values are gathered from the members' own records, and the series may have further members that aren't given here. A pair of members is compared in the methods that have both. The methods disagree on it if two put it in opposite orders, each by more than any stated margin, and it's otherwise too close to tell if one is within that margin. Signs are counted likewise. A percentage is null where the mean size is within the margin. Agreement between methods doesn't show that they're right.", "quantities": [{"quantity": "the mean surface energy of its two faces, in J/m²", "methods_and_checks": ["Single points, in VASP unless another code is named, on r²SCAN+rVV10 structures that the learned potential PET-MAD searched, at 0 K with static nuclei. One-shot HSE06 is HSE06's energy and levels on r²SCAN+rVV10's orbitals, without self-consistency. r²SCAN+rVV10's bare surface energies, as means over Wulff shapes, against 17 measured on oxides, nearly all by calorimetry on powders: 28% off on average (our mark is 25%), and 7 are too large in size; the changes between them are 79% off (mark 50%), and 37 of 49 go the right way. This missed our marks. The measurements disagree too: monoclinic ZrO2 has 3.45 J/m² by its heat of solution (Radha et al., 2009), and 1.93 by that of adsorbing water (Drazin and Castro, 2015). r²SCAN+rVV10's shifts of the outer atoms, against 18 from diffraction on TiO2, Al2O3, MgO and ZnO: 64% off on average (our mark is 40%), and 12 are too large in size; 16 of 18 have the right sign. This missed our marks. A search with twice the effort, from another seed, found a lower form, by over 0.02 J/m², in 0 of 40 bare films that keep their phase. The largest gain was 0.00 J/m², or 0% of their mean surface energy. The records give the forms so found, but a film with no such start may have missed as much."], "members": [{"member": "3 layers", "note": "A film that we count as having left this phase is 0.28 J/m² lower in r²SCAN+rVV10. Any faces with which it leaves its phase are passed over, so its faces needn't be those that it has at other thicknesses. It was cut through a plane of cations, which left at least one face grooved or stepped, with its outer plane only partly filled. Its layers here are equal groups of cations in order of their heights as cut, and one may span two planes. It's so thin that our marks say little about its phase. Its cut leaves two unlike faces.", "r²SCAN+rVV10": 1.877, "r²SCAN": 1.63, "PBEsol": 1.528, "LDA": 1.808, "one-shot HSE06": 1.479, "HSE06": 1.478}, {"member": "5 layers", "note": "A film that we count as having left this phase is 0.03 J/m² lower in r²SCAN+rVV10.", "r²SCAN+rVV10": 1.779, "r²SCAN": 1.542, "PBEsol": 1.446, "LDA": 1.688, "one-shot HSE06": 1.445}, {"member": "7 layers", "r²SCAN+rVV10": 1.747, "r²SCAN": 1.512, "PBEsol": 1.43, "LDA": 1.678, "one-shot HSE06": 1.432}, {"member": "8 layers", "r²SCAN+rVV10": 1.764, "r²SCAN": 1.529, "PBEsol": 1.443, "LDA": 1.685, "one-shot HSE06": 1.447}, {"member": "12 layers", "r²SCAN+rVV10": 1.764, "r²SCAN": 1.526, "PBEsol": 1.441, "LDA": 1.687, "one-shot HSE06": 1.442}], "agreement": {"margin": 0.02, "all methods": {"on_each_member's_sign": {"agree": 5, "disagree": 0}, "on_each_pair's_order": {"agree": 4, "disagree": 0, "too_close_to_tell": 6}}, "r²SCAN against r²SCAN+rVV10": {"on_each_member's_sign": {"agree": 5, "disagree": 0}, "on_each_pair's_order": {"agree": 5, "disagree": 0, "too_close_to_tell": 5}, "mean_difference": -0.238, "mean_absolute_difference_as_percent_of_the_mean_size": 13.3, "mean_absolute_difference_in_changes_between_members_as_percent_of_their_mean_size": 9.8}, "PBEsol against r²SCAN+rVV10": {"on_each_member's_sign": {"agree": 5, "disagree": 0}, "on_each_pair's_order": {"agree": 4, "disagree": 0, "too_close_to_tell": 6}, "mean_difference": -0.329, "mean_absolute_difference_as_percent_of_the_mean_size": 18.4, "mean_absolute_difference_in_changes_between_members_as_percent_of_their_mean_size": 27.6}, "LDA against r²SCAN+rVV10": {"on_each_member's_sign": {"agree": 5, "disagree": 0}, "on_each_pair's_order": {"agree": 4, "disagree": 0, "too_close_to_tell": 6}, "mean_difference": -0.077, "mean_absolute_difference_as_percent_of_the_mean_size": 4.3, "mean_absolute_difference_in_changes_between_members_as_percent_of_their_mean_size": 19.6}, "one-shot HSE06 against r²SCAN+rVV10": {"on_each_member's_sign": {"agree": 5, "disagree": 0}, "on_each_pair's_order": {"agree": 4, "disagree": 0, "too_close_to_tell": 6}, "mean_difference": -0.337, "mean_absolute_difference_as_percent_of_the_mean_size": 18.9, "mean_absolute_difference_in_changes_between_members_as_percent_of_their_mean_size": 66.5}}}, {"quantity": "the film's energy over the compound's usual crystal, in meV per cation", "methods_and_checks": ["Single points, in VASP unless another code is named, on r²SCAN+rVV10 structures that the learned potential PET-MAD searched, at 0 K with static nuclei. One-shot HSE06 is HSE06's energy and levels on r²SCAN+rVV10's orbitals, without self-consistency. r²SCAN+rVV10's bare surface energies, as means over Wulff shapes, against 17 measured on oxides, nearly all by calorimetry on powders: 28% off on average (our mark is 25%), and 7 are too large in size; the changes between them are 79% off (mark 50%), and 37 of 49 go the right way. This missed our marks. The measurements disagree too: monoclinic ZrO2 has 3.45 J/m² by its heat of solution (Radha et al., 2009), and 1.93 by that of adsorbing water (Drazin and Castro, 2015). r²SCAN+rVV10's shifts of the outer atoms, against 18 from diffraction on TiO2, Al2O3, MgO and ZnO: 64% off on average (our mark is 40%), and 12 are too large in size; 16 of 18 have the right sign. This missed our marks. A search with twice the effort, from another seed, found a lower form, by over 0.02 J/m², in 0 of 40 bare films that keep their phase. The largest gain was 0.00 J/m², or 0% of their mean surface energy. The records give the forms so found, but a film with no such start may have missed as much."], "members": [{"member": "3 layers", "note": "A film that we count as having left this phase is 0.28 J/m² lower in r²SCAN+rVV10. Any faces with which it leaves its phase are passed over, so its faces needn't be those that it has at other thicknesses. It was cut through a plane of cations, which left at least one face grooved or stepped, with its outer plane only partly filled. Its layers here are equal groups of cations in order of their heights as cut, and one may span two planes. It's so thin that our marks say little about its phase. Its cut leaves two unlike faces.", "r²SCAN+rVV10": 1491.2, "r²SCAN": 1316.7, "PBEsol": 1238.2, "LDA": 1442.6, "one-shot HSE06": 1213.6, "HSE06": 1213.2}, {"member": "5 layers", "note": "A film that we count as having left this phase is 0.03 J/m² lower in r²SCAN+rVV10.", "r²SCAN+rVV10": 857.4, "r²SCAN": 764.6, "PBEsol": 720.9, "LDA": 820.0, "one-shot HSE06": 733.7}, {"member": "7 layers", "r²SCAN+rVV10": 607.7, "r²SCAN": 547.6, "PBEsol": 521.2, "LDA": 589.8, "one-shot HSE06": 535.4}, {"member": "8 layers", "r²SCAN+rVV10": 539.4, "r²SCAN": 489.1, "PBEsol": 465.0, "LDA": 521.5, "one-shot HSE06": 479.6}, {"member": "12 layers", "r²SCAN+rVV10": 366.5, "r²SCAN": 338.6, "PBEsol": 323.4, "LDA": 356.8, "one-shot HSE06": 336.9}], "agreement": {"margin": 3.0, "all methods": {"on_each_member's_sign": {"agree": 5, "disagree": 0}, "on_each_pair's_order": {"agree": 10, "disagree": 0}}, "r²SCAN against r²SCAN+rVV10": {"on_each_member's_sign": {"agree": 5, "disagree": 0}, "on_each_pair's_order": {"agree": 10, "disagree": 0}, "mean_difference": -81.1, "mean_absolute_difference_as_percent_of_the_mean_size": 10.5, "mean_absolute_difference_in_changes_between_members_as_percent_of_their_mean_size": 13.1}, "PBEsol against r²SCAN+rVV10": {"on_each_member's_sign": {"agree": 5, "disagree": 0}, "on_each_pair's_order": {"agree": 10, "disagree": 0}, "mean_difference": -119.0, "mean_absolute_difference_as_percent_of_the_mean_size": 15.4, "mean_absolute_difference_in_changes_between_members_as_percent_of_their_mean_size": 18.8}, "LDA against r²SCAN+rVV10": {"on_each_member's_sign": {"agree": 5, "disagree": 0}, "on_each_pair's_order": {"agree": 10, "disagree": 0}, "mean_difference": -26.3, "mean_absolute_difference_as_percent_of_the_mean_size": 3.4, "mean_absolute_difference_in_changes_between_members_as_percent_of_their_mean_size": 3.8}, "one-shot HSE06 against r²SCAN+rVV10": {"on_each_member's_sign": {"agree": 5, "disagree": 0}, "on_each_pair's_order": {"agree": 10, "disagree": 0}, "mean_difference": -113.0, "mean_absolute_difference_as_percent_of_the_mean_size": 14.6, "mean_absolute_difference_in_changes_between_members_as_percent_of_their_mean_size": 21.8}}}, {"quantity": "the film's gap, in eV", "methods_and_checks": ["Single points, in VASP unless another code is named, on r²SCAN+rVV10 structures that the learned potential PET-MAD searched, at 0 K with static nuclei. One-shot HSE06 is HSE06's energy and levels on r²SCAN+rVV10's orbitals, without self-consistency. The crystals' ionisation energies in HSE06, one-shot or self-consistent, against 9 from photoemission on oxides and GaN: 7% off on average (our mark is 10%), and 3 are too large in size; the changes between them are 71% off (mark 50%), and 24 of 27 go the right way. This missed our marks. A search with twice the effort, from another seed, found a lower form, by over 0.02 J/m², in 0 of 40 bare films that keep their phase. The largest gain was 0.00 J/m², or 0% of their mean surface energy. The records give the forms so found, but a film with no such start may have missed as much. One-shot gaps are wider than self-consistent ones by 10% in TiO2, 32% in CeO2, and within 5% of them in our other compounds that had both."], "members": [{"member": "3 layers", "note": "A film that we count as having left this phase is 0.28 J/m² lower in r²SCAN+rVV10. Any faces with which it leaves its phase are passed over, so its faces needn't be those that it has at other thicknesses. It was cut through a plane of cations, which left at least one face grooved or stepped, with its outer plane only partly filled. Its layers here are equal groups of cations in order of their heights as cut, and one may span two planes. It's so thin that our marks say little about its phase. Its cut leaves two unlike faces.", "r²SCAN+rVV10": 3.12, "one-shot HSE06": 4.31, "HSE06": 4.15}, {"member": "5 layers", "note": "A film that we count as having left this phase is 0.03 J/m² lower in r²SCAN+rVV10.", "r²SCAN+rVV10": 3.68, "one-shot HSE06": 4.84}, {"member": "7 layers", "r²SCAN+rVV10": 4.13, "one-shot HSE06": 5.29}, {"member": "8 layers", "r²SCAN+rVV10": 4.04, "one-shot HSE06": 5.22}, {"member": "12 layers", "r²SCAN+rVV10": 4.07, "one-shot HSE06": 5.25}], "agreement": {"margin": 0.05, "all methods": {"on_each_member's_sign": {"agree": 5, "disagree": 0}, "on_each_pair's_order": {"agree": 8, "disagree": 0, "too_close_to_tell": 2}}, "one-shot HSE06 against r²SCAN+rVV10": {"on_each_member's_sign": {"agree": 5, "disagree": 0}, "on_each_pair's_order": {"agree": 8, "disagree": 0, "too_close_to_tell": 2}, "mean_difference": 1.17, "mean_absolute_difference_as_percent_of_the_mean_size": 30.8, "mean_absolute_difference_in_changes_between_members_as_percent_of_their_mean_size": 3.3}}}, {"quantity": "the crystal's ionisation energy through the film's faces, as their mean, in eV", "methods_and_checks": ["Single points, in VASP unless another code is named, on r²SCAN+rVV10 structures that the learned potential PET-MAD searched, at 0 K with static nuclei. One-shot HSE06 is HSE06's energy and levels on r²SCAN+rVV10's orbitals, without self-consistency. The crystals' ionisation energies in HSE06, one-shot or self-consistent, against 9 from photoemission on oxides and GaN: 7% off on average (our mark is 10%), and 3 are too large in size; the changes between them are 71% off (mark 50%), and 24 of 27 go the right way. This missed our marks. A search with twice the effort, from another seed, found a lower form, by over 0.02 J/m², in 0 of 40 bare films that keep their phase. The largest gain was 0.00 J/m², or 0% of their mean surface energy. The records give the forms so found, but a film with no such start may have missed as much. One-shot gaps are wider than self-consistent ones by 10% in TiO2, 32% in CeO2, and within 5% of them in our other compounds that had both."], "members": [{"member": "3 layers", "note": "A film that we count as having left this phase is 0.28 J/m² lower in r²SCAN+rVV10. Any faces with which it leaves its phase are passed over, so its faces needn't be those that it has at other thicknesses. It was cut through a plane of cations, which left at least one face grooved or stepped, with its outer plane only partly filled. Its layers here are equal groups of cations in order of their heights as cut, and one may span two planes. It's so thin that our marks say little about its phase. Its cut leaves two unlike faces.", "r²SCAN+rVV10": 7.38, "one-shot HSE06": 8.14, "HSE06": 8.15}, {"member": "5 layers", "note": "A film that we count as having left this phase is 0.03 J/m² lower in r²SCAN+rVV10.", "r²SCAN+rVV10": 6.83, "one-shot HSE06": 7.59}, {"member": "7 layers", "r²SCAN+rVV10": 6.35, "one-shot HSE06": 7.1}, {"member": "8 layers", "r²SCAN+rVV10": 6.41, "one-shot HSE06": 7.17}, {"member": "12 layers", "r²SCAN+rVV10": 6.31, "one-shot HSE06": 7.06}], "agreement": {"margin": 0.05, "all methods": {"on_each_member's_sign": {"agree": 5, "disagree": 0}, "on_each_pair's_order": {"agree": 9, "disagree": 0, "too_close_to_tell": 1}}, "one-shot HSE06 against r²SCAN+rVV10": {"on_each_member's_sign": {"agree": 5, "disagree": 0}, "on_each_pair's_order": {"agree": 9, "disagree": 0, "too_close_to_tell": 1}, "mean_difference": 0.756, "mean_absolute_difference_as_percent_of_the_mean_size": 11.4, "mean_absolute_difference_in_changes_between_members_as_percent_of_their_mean_size": 1.1}}}, {"quantity": "the mean surface stress, in N/m", "methods_and_checks": ["Single points, in VASP unless another code is named, on r²SCAN+rVV10 structures that the learned potential PET-MAD searched, at 0 K with static nuclei. One-shot HSE06 is HSE06's energy and levels on r²SCAN+rVV10's orbitals, without self-consistency. It hasn't been checked against measurements. A search with twice the effort, from another seed, found a lower form, by over 0.02 J/m², in 0 of 40 bare films that keep their phase. The largest gain was 0.00 J/m², or 0% of their mean surface energy. The records give the forms so found, but a film with no such start may have missed as much."], "members": [{"member": "3 layers", "note": "A film that we count as having left this phase is 0.28 J/m² lower in r²SCAN+rVV10. Any faces with which it leaves its phase are passed over, so its faces needn't be those that it has at other thicknesses. It was cut through a plane of cations, which left at least one face grooved or stepped, with its outer plane only partly filled. Its layers here are equal groups of cations in order of their heights as cut, and one may span two planes. It's so thin that our marks say little about its phase. Its cut leaves two unlike faces.", "r²SCAN+rVV10": 0.35}, {"member": "5 layers", "note": "A film that we count as having left this phase is 0.03 J/m² lower in r²SCAN+rVV10.", "r²SCAN+rVV10": 2.37}, {"member": "7 layers", "r²SCAN+rVV10": 3.23}, {"member": "8 layers", "r²SCAN+rVV10": 3.02}, {"member": "12 layers", "r²SCAN+rVV10": 3.11}]}]}